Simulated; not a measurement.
{"title": "the first reaction of H• near the Ge–Ge back bond of (*Ge)₂GeF₂, on Ge(111), with one F on each top Ge atom (after 1 F₂)", "sort": "an etchant's first reaction at a bond", "process": "chemical etching, by neutral molecules or atoms in a vacuum, with no ions, light or solvent", "equation": "the surface + H(g) → H (on its neighbour Ge37), with the surface's Ge28–Ge37 parted", "notation": "A star marks an atom that is bound to the rest of the solid, a dot a dangling bond, and (g) one molecule or atom in the gas.", "surface": "Ge(111), with one F on each top Ge atom. It was made from the H-ended face, with F in place of each H. The surface had already been through (*Ge)₃GeF + F₂(g) → (*Ge)₂GeF₂ + *GeF. Each earlier step gave the lowest such product that a search found, whatever its barrier.", "molecules": ["H, hydrogen atom"], "method": {"slab": "The slab was cut from the bulk crystal, with 3 bilayers and an H-capped back. The lowest bilayer and its H are held. For this record DFT relaxed all but the 27 held atoms of the slab's 74 (Ge₅₄H₉F₁₁), in a periodic cell of 12.00 by 12.00 Å at 120° (1.25 nm²) that is 25 Å high. The cell's sides and the held atoms' places were set beforehand, with our DFT code, another plane-wave PAW code.", "dft": "Plane-wave PAW DFT in VASP 6.6.1, with a cutoff of 500 eV, a 2×2 mesh of k-points shifted from Γ by 0.5 and 0.5 of a step, Gaussian smearing of 0.01 eV and a dipole correction. Each gas is one molecule in a box, at the same cutoff. The PAW datasets are VASP's F_GW_new, Ge_GW, Ge_d and H_GW, whose projectors are applied in real space on slabs. Of an element's two, the one with the d shell as valence is for its atoms in the bonds that the search named, those that leave, those bound to N, O or F before the step, and a gas's. Structures were converged on r²SCAN+rVV10's own forces, to 0.03 eV/Å unless a doubt says otherwise, by our optimiser, in which a learned potential only chooses the next point. Each energy is then a single point from a fresh start, with its total moment held at a whole number. Where a closed shell on a slab had orbitals that polarise easily, or a narrow gap, a start with opposed moments was tried too, and a triplet if that won, if the gap was narrow or, in r²SCAN+rVV10, if one atom had filled and empty levels close together. A molecule with a small gap was tried at other total moments. Other methods began from r²SCAN+rVV10's moments, and on a slab kept an open shell's total. The lowest state is given, and that search can miss a lower one. The values in HSE06-D3(BJ), rev-vdW-DF2 and RPBE are such single points on r²SCAN+rVV10's structures, and not those methods' own minima or saddles. RPBE has no dispersion term, so can put a state that dispersion binds, as it does a large adsorbed molecule, far too high. Short launches in RPBE start each run, seed its spins, and print the charges of r²SCAN+rVV10's orbitals, which they then hold still. Their energies and forces, of which VASP can warn, aren't used. HSE06's exact exchange is on VASP's coarser grid (PRECFOCK = Fast), which by an estimate puts about 1% of such cases off by 0.02 to 0.05 eV, or over 10% of a small value.", "search": "Paths were searched with the potential PET-MAD (PET-MAD-S 1.6, learned from r²SCAN without spin), with D3(BJ) added. From 3 choices of reacting atoms it relaxed 80 poses with the bonds half made, tried to climb from 7 of them to saddles, and drove the bonds from 10 other starts, and found 5 paths, repeats included. The choices were of these sorts: at the reacting atom; at its neighbour. One of the lowest paths was then tried in DFT. A lower path, or another reaction altogether, may exist. Any barrier between the gas and the path's start wasn't searched for in DFT. Beside those counts, a second search from 27 new starts, with another learned potential, offered DFT one further path. Paths that begin after some other reaction were refused.", "clusters": "A value “on a cluster” is the slab's in HSE06-D3(BJ), plus the named method's less HSE06-D3(BJ)'s on H22F3Ge13, which is cut from each structure around the reacting atoms, with H on its 21 cut bonds. A gas is its own cluster. Those runs are PySCF's, all-electron and scalar-relativistic (X2C), with density fitting and no counterpoise correction. The functionals are in x2c-TZVPPall with added diffuse functions, and the VV10 and rVV10 terms are evaluated on densities that were converged without them. Whatever the cluster leaves out, such as most of a molecule's binding by dispersion, stays the hybrid's. As a test of the cut, the change from r²SCAN+rVV10 to HSE06-D3(BJ) in the reaction energy differs by 0.12 eV between cluster and slab, or 9% of that value. In six steps of deposition, ωB97M-V's values on a cluster lay a mean 0.07 eV (6%) from its values on the whole slab in our DFT code, mostly binding more, and 0.19 eV (25%) for one adsorption.", "zero_point_terms": "They are harmonic, from the vibrations of 6 atoms at and around the reacting bonds, with all the others held. DFT's are from central differences of 0.03 Å, which soften the turning of an X–H, so that a free H₂'s or HF's reads up to about 200i cm⁻¹. "}, "known_errors": ["For five abstractions of H from silanes and germane by H or Br atoms in the gas, whose measured activation energies are 0.03 to 0.22 eV, r²SCAN+rVV10 and HSE06-D3(BJ) gave no barrier, and CCSD(T) on r²SCAN+rVV10's paths was 67% too low, so all missed our mark. The highest step of one atom's removal didn't predict the measured activation energies of eight whole etches of Si and SiO₂, and missed our mark. Three of those, all by halogens or their atoms, had a stage for which no path to a stable product was found, and the other five were off by 0.8 eV on average (about 80%). These checks, and any counts of repeated searches, are from calculations in our DFT code, another code. The quickest 26 of 28 steps that were searched afresh in both codes had the same sort of outcome, though in one a search found only a part of the path. Their r²SCAN+rVV10 barriers and other energies differed by a mean 0.018 eV (under 2%), and by at most 0.05 eV but for two reaction energies (0.13 and 0.28 eV), whose searches probably found different products. The other 2 weren't compared.", "In a random 44 steps with a whole barrier, a harder search from another seed moved that by a mean 0.04 eV (3%), and lowered no highest saddle by over 0.05 eV, but in two it found only a barrier 0.3 or 0.5 eV (5 or 48%) higher. Of eight with a partial or stray path, it lowered one by 1.05 eV (75% of those barriers' mean). Of 11 with no barrier, it gave a saddle in one. ", "Energies are electronic ones, extrapolated to no smearing, with no zero-point, thermal or entropy terms and no spin–orbit coupling. They hold for this slab and coverage, and the slab's size wasn't varied for this case.", "A surface that earlier steps prepared may not be in its lowest form. ", "Only this bond was searched, so the etchant may react more easily at another. "], "doubts": ["Semilocal DFT spreads an unpaired electron too widely, which usually lowers a radical's barriers, and can remove them.", "In the surface before the step F74 lies 1.8 Å under Ge46, where it may not get directly from the gas.", "Some of these results are doubtful; see the notes after them."], "reacting_bonds": {"mechanism_searched": "A search for the cleavage of just this bond found no path from the whole etchant and surface. So this one asked only for the radical's binding to either of its atoms, and the equation tells what followed. A further try then did find a path for that cleavage, which has a record of its own.", "how_the_search_began": "at its neighbour", "bonds_to_form": ["Ge37–H75"]}, "outcome": "No barrier was found along this path. DFT followed it downhill to the reacted state. It starts 0.07 eV below the reactants apart, with the gas's nearest atom 2.7 Å from one of the surface's.", "values": [{"quantity": "barrier from the path's start to its end", "definition": "No saddle was found, in r²SCAN+rVV10. The other methods didn't test that.", "eV": {"r²SCAN+rVV10": 0.0}}, {"quantity": "reaction energy", "definition": "The energy of the path's end less that of the reactants apart. It's negative where the step releases energy. The product is the minimum in which this path ends, and may not be the lowest.", "eV": {"r²SCAN+rVV10": -1.31, "HSE06-D3(BJ)": -1.09, "rev-vdW-DF2": -1.48, "RPBE": -1.5, "ωB97M-V on a cluster": -1.17}, "agreement": "The slab's 3 methods with dispersion agree on the sign, and span 0.39 eV, or 30% of r²SCAN+rVV10's value. RPBE, without dispersion, has the same sign as r²SCAN+rVV10.", "zero_point_term_to_add_eV": {"r²SCAN+rVV10": 0.18}}], "states": {"about": "All of these are r²SCAN+rVV10's, unless a key names another method. An atom's number is its place in the cell, and a bonded neighbour is any atom within about 1.3 times the sum of the covalent radii, which at a saddle can be a mere contact. Energies count from the surface before the step, with any arriving gas far away. Stiff vibrations are the harmonic ones above 1300 cm⁻¹, of the atoms around the reacting bonds alone. An atom's moment is that within its Voronoi cell. A slab's gap and edges are those of the whole thin slab at its k-points, surface states and underside included, so they aren't the material's own. Those points omit Γ, so they can overstate even the slab's gap, and serve only to compare states. The dipole is the whole cell's, and is positive where its positive end is on top. Bader's charges are left out where their basins were doubtful, and on a slab with covalent bonds between like atoms, where their signs can mislead. Hirshfeld's are on another scale, and are usually several times smaller. ", "in_order": [{"state": "the surface before the step", "is": "a minimum", "bonded_neighbours_Å": {"Ge37": "Ge52 2.42, Ge47 2.42, Ge46 2.43, Ge28 2.49"}, "hirshfeld_charges_e": {"Ge37": 0.01}, "gap_eV": {"r²SCAN+rVV10": 1.49, "HSE06-D3(BJ)": 1.84}, "band_edges_from_the_vacuum_eV": {"r²SCAN+rVV10": {"highest_filled": -7.59, "lowest_empty": -6.09}, "HSE06-D3(BJ)": {"highest_filled": -7.89, "lowest_empty": -6.05}}, "dipole_e_Å": -2.0}, {"state": "the arriving gas", "is": "an atom of H", "bonded_neighbours_Å": {"H75": "none"}, "hirshfeld_charges_e": {"H75": 0.0}, "moments_muB": {"molecule": 1.0, "H75": 1.0}}, {"state": "the path's start", "is": "no minimum, but the point from which DFT's free relaxation began, as the potential's search placed it", "energy_eV": -0.07, "lengths_Å": {"Ge37–H75": 3.85}}, {"state": "the path's end", "is": "a minimum", "energy_eV": -1.31, "lengths_Å": {"Ge37–H75": 1.53}, "stiff_vibrations_per_cm": [2102], "bonded_neighbours_Å": {"Ge37": "H75 1.53, Ge46 2.45, Ge47 2.46, Ge52 2.47", "H75": "Ge37 1.53"}, "hirshfeld_charges_e": {"Ge37": 0.1, "H75": -0.01}, "moments_muB": {"cell": 1.0, "Ge28": 0.58}, "gap_eV": {"r²SCAN+rVV10": 0.5, "HSE06-D3(BJ)": 0.88}, "dipole_e_Å": -1.87, "other_bonds_since_the_reactants": "Ge28–Ge37 parted"}]}, "structures": {"about": "Positions in Å of the reacting groups and the atoms that hold them, with the vacuum along +z. The minima and saddles are r²SCAN+rVV10's. The slab is periodic in its plane, so two bonded atoms may be printed a cell apart.", "the path's start": "Ge28 2.04 8.07 11.73; Ge37 1.96 8.25 14.22; Ge46 4.01 7.65 15.39; Ge47 1.94 10.59 14.84; Ge52 -0.03 7.04 14.86; H75 1.68 8.41 18.05", "the path's end": "Ge28 2.00 8.07 11.62; Ge37 1.91 8.33 15.84; Ge46 4.22 7.51 15.80; Ge47 2.01 10.66 15.06; Ge52 0.01 6.97 15.04; H75 1.56 8.51 17.32"}, "notes_on_the_results": {"doubts": ["By the path's end, Ge28–Ge37 parted too. The search didn't ask for that, and the energies include it."]}, "run_times": ["search for the lowest product with the learned potential PET-MAD and D3(BJ), 2 runs (74 to 75 atoms): 149 to 231 s each on 16 vCPUs (AMD EPYC).", "relaxations with the learned potential PET-MAD and D3(BJ) (74 atoms): 149 s on 8 vCPUs (AMD EPYC).", "search for the step's paths with the learned potential PET-MAD and D3(BJ), 2 runs (75 atoms): 1,166 to 3,008 s each on 16 vCPUs (AMD EPYC, Intel Xeon).", "starts for a second search with the learned potential PET-MAD and D3(BJ), 2 runs (75 atoms): 117 to 241 s each on 8 vCPUs (AMD EPYC).", "searches for saddles and their ends with a learned potential, and not DFT, 2 runs (75 atoms): 25 to 80 s each on one shared H100.", "single points on a second search's paths with the learned potential PET-MAD and D3(BJ) (75 atoms): 20 s on 4 vCPUs (AMD EPYC).", "single points of a molecule or a capped cluster in HSE06-D3(BJ), ωB97M-V, r²SCAN+rVV10, in a triple-zeta basis, in PySCF, 2 runs (37 to 38 atoms): 1,215 to 3,783 s each on 32 vCPUs (Intel Xeon).", "single points of a molecule or a capped cluster in HSE06-D3(BJ), ωB97M-V, r²SCAN+rVV10, in a triple-zeta basis, in PySCF (1 atoms): 7 s on 8 vCPUs (Intel Xeon).", "search for open lines to the bond with the learned potential PET-MAD and D3(BJ) (75 atoms): 249 s on 16 vCPUs (AMD EPYC).", "first guesses at the step's saddles with the learned potential PET-MAD and D3(BJ) (75 atoms): 174 s on 16 vCPUs (AMD EPYC).", "relaxations with a learned potential, and not DFT (75 atoms): 10 s on one shared H100.", "checks of the proposed structures with the learned potential PET-MAD and D3(BJ) (75 atoms): 21 s on 8 vCPUs (AMD EPYC).", "search for an intact product with the learned potential PET-MAD and D3(BJ) (75 atoms): 469 s on 16 vCPUs (AMD EPYC).", "single points of a molecule or a capped cluster in HSE06-D3(BJ), ωB97M-V, r²SCAN+rVV10, in a triple-zeta basis, in PySCF, 2 runs (25 to 26 atoms): 318 to 845 s each on 16 vCPUs (AMD EPYC, Intel Xeon)."]}